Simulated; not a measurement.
{"material": "amorphous SiO₂/largely crystalline HfO₂ with an oxide layer of 75% Ge and 25% Nb", "family": "dipole layers between amorphous silica and largely crystalline hafnia", "design": {"dopant": "Nb", "codopant": "Ge", "share": 75}, "added_cations_1e14_per_cm2": {"Ge": 5.44, "Nb": 1.81}, "method": "Learned potentials made this structure. NEP89 quenched the two films, and PET-MAD relaxed them, and then, with every mass set to 25 u, melted the middle of the stack at 5000 K, held it at 3200 K for 4.5 ps, cooled it to 1400 K in 9 ps and then to 100 K, and relaxed it. r²SCAN at 500 eV (PAW, Γ point, dipole correction) then relaxed it for up to 12 steps, towards 0.12 eV/Å. Atoms tagged 0 stayed where the potentials put them, and those tagged 2 moved as one body. The undoped stacks' and crystalline oxides' values were calculated beforehand in the DFT code, with the same PAW files. A threshold shift is the vacuum step of a blank, which is the same stack with a layer of HfO₂, less this stack's.", "check_against_measurements": "This method missed its check: for six elements, differences between mean shifts were 0.32 V off, where 0.25 was allowed and predicting no change gives 0.44. That supports a large change's direction, and not its size. The other quantities are unchecked. No measured shift was compared for Ge. No measured shift was compared for Nb.", "limits": "There is no silicon channel, gate metal or fixed charge, and the layer was put at the interface by hand. The potentials have no explicit long-range electrostatics. PET-MAD's energies favour large dipoles more than r²SCAN's do, so it probably exaggerates differences between layers. The slab's free faces can set its gap. The melt's height is fixed by an assumed volume for each oxide, which the added thickness mostly repeats.", "note": "This is one small glass. Its step scatters from glass to glass by 0.6 to 1.2 V, depending on the layer, so only the mean of many is a prediction. A state's shares are as the DFT code divides it among the atoms, and another division would give other shares.", "zero_of_the_shifts": "The blank only adds HfO₂ to HfO₂, which should shift nothing, yet its vacuum step lies 0.26 ± 0.05 V from that of the stack with no layer, for an unknown cause. So the zero of these shifts is unsure by about that much, and those from the blank were mostly more negative than the measured ones. This layer's mean shift is negative from the blank and positive from the stack with no layer, so the calculation doesn't show which way it moves a threshold.", "threshold_shift_of_all_cells_V": {"mean": -0.084, "standard_error": 0.078, "cells": 128, "mean_from_the_stack_with_no_layer": 0.18}, "r2SCAN": {"vacuum_step_hafnia_less_silica_eV": -1.278, "slab_gap_eV": 3.899, "highest_filled_state_shares": {"O": 0.95, "Si": 0.0, "Hf": 0.04, "Ge": 0.0, "Nb": 0.0}, "lowest_empty_state_shares": {"O": 0.39, "Si": 0.0, "Hf": 0.28, "Ge": 0.05, "Nb": 0.29}, "threshold_shift_V": -0.088, "largest_force_left_eV_per_angstrom": 0.084, "dopants": {"Ge": {"effective_coordination_number": 3.95, "oxygen_bond_angstrom": 1.744, "share_of_its_oxygens_on_Si": 0.52, "share_of_its_oxygens_on_Hf": 0.39}, "Nb": {"effective_coordination_number": 3.91, "oxygen_bond_angstrom": 1.852, "share_of_its_oxygens_on_Si": 0.12, "share_of_its_oxygens_on_Hf": 0.75}}, "Si_O_Si_bridges": 40, "oxygens_on_one_Si": 17, "O_O_bonds": 0}, "structure_from_the_learned_potentials": {"cell_angstrom": [10.5, 10.5, 30.0], "elements": "O O O O O Si Si O Si Si Si Si O O O O O O Si O O O Si O Si Si O Si Si O O O O O O Si O O O O Si O O O O Si Si Si O O O Si Si Si O O O O O O O Si O O O Si O O Si Si O O Hf O O O Hf Hf O O O O Hf O O Hf O O Hf O Hf O O O Hf O O O O O Hf Hf O O O O O O O Hf O O O O O O O Hf Hf Hf Hf O O O O O Hf O O Hf Hf O O Hf Hf O O Hf Hf O Hf Hf O O Ge O O Nb Ge O O Ge Ge O O O Nb Ge O O O O O O O O Ge O O", "tags": "0001110111010010110000111011001110100011000101001010110000100111100011111221121121211121112222111222211222222112111211222111222222121121121112211111111111111111111111111", "positions_angstrom": [[0.65, 7.372, 8.946], [7.923, 1.244, 9.174], [8.606, 9.774, 6.161], [3.167, 10.19, 16.484], [2.605, 0.771, 11.437], [7.707, 6.823, 10.342], [7.054, 9.508, 6.604], [6.264, 7.006, 11.094], [7.929, 2.848, 9.522], [5.754, 6.366, 12.526], [3.577, 5.791, 7.536], [3.461, 9.006, 15.425], [9.646, 9.429, 8.469], [1.666, 3.479, 5.609], [8.888, 7.948, 10.443], [0.365, 2.667, 7.707], [1.922, 2.798, 12.942], [2.635, 5.354, 11.489], [6.63, 6.561, 7.339], [2.725, 1.775, 7.231], [2.504, 6.864, 6.937], [7.392, 6.573, 8.784], [2.77, 2.388, 11.624], [9.105, 3.048, 10.59], [5.837, 3.295, 11.717], [6.426, 0.661, 8.912], [5.816, 0.429, 10.397], [1.053, 3.942, 13.695], [10.016, 9.482, 6.901], [9.395, 3.806, 5.837], [8.349, 5.55, 11.092], [0.471, 5.041, 10.0], [5.714, 9.898, 12.799], [0.58, 0.2, 6.718], [7.729, 9.643, 14.799], [1.262, 1.297, 7.721], [8.175, 3.65, 8.15], [7.003, 2.709, 5.91], [6.515, 3.345, 10.224], [2.204, 3.134, 10.276], [0.353, 3.848, 6.561], [1.536, 0.612, 9.149], [5.041, 6.431, 7.628], [6.484, 1.993, 12.454], [3.737, 4.37, 6.791], [2.643, 6.178, 12.858], [5.783, 1.675, 6.22], [3.136, 2.977, 6.226], [10.379, 4.545, 12.729], [4.432, 2.27, 5.492], [8.94, 7.005, 17.23], [7.929, 3.869, 6.563], [2.055, 4.747, 10.13], [1.233, 0.293, 10.684], [6.676, 9.743, 8.177], [6.801, 7.912, 6.434], [5.627, 1.62, 7.854], [6.175, 0.134, 5.778], [4.2, 6.669, 12.971], [0.434, 5.36, 7.177], [0.163, 8.031, 6.484], [10.209, 8.485, 9.665], [0.708, 9.252, 10.708], [5.966, 4.738, 12.481], [1.547, 7.374, 12.692], [0.928, 6.899, 7.39], [2.892, 5.455, 8.968], [7.207, 5.324, 6.452], [6.527, 0.462, 11.88], [9.021, 2.931, 15.064], [4.28, 2.902, 11.712], [2.108, 5.161, 14.028], [3.665, 10.349, 18.354], [1.59, 0.078, 22.495], [10.334, 8.183, 24.505], [6.467, 7.041, 20.833], [4.607, 6.757, 17.068], [3.338, 1.494, 22.978], [6.504, 3.664, 17.545], [8.962, 4.286, 16.278], [6.839, 0.124, 24.449], [10.423, 3.468, 20.361], [10.336, 6.743, 22.981], [5.084, 8.832, 15.287], [7.959, 9.586, 19.946], [8.213, 3.319, 20.353], [5.086, 7.857, 22.691], [5.995, 3.931, 20.176], [1.671, 8.089, 20.207], [3.357, 1.56, 20.942], [5.087, 9.33, 24.08], [8.598, 5.329, 22.495], [3.337, 0.125, 24.451], [8.584, 7.855, 22.693], [1.512, 1.756, 20.12], [3.968, 3.423, 16.11], [3.881, 5.334, 18.291], [6.833, 8.183, 24.508], [5.086, 2.609, 22.688], [6.838, 5.374, 24.45], [5.087, 4.08, 24.078], [2.846, 3.618, 17.791], [0.497, 6.384, 20.465], [10.34, 5.374, 24.455], [3.337, 5.375, 24.453], [3.338, 8.185, 24.505], [8.598, 0.077, 22.495], [1.589, 5.327, 22.496], [10.339, 0.123, 24.453], [7.59, 5.492, 17.258], [10.212, 1.045, 20.842], [8.587, 2.606, 22.693], [5.996, 5.819, 16.046], [8.632, 2.097, 18.917], [0.961, 4.695, 18.083], [1.586, 7.856, 22.694], [9.716, 9.743, 17.14], [9.85, 3.198, 17.795], [3.335, 6.745, 22.98], [6.834, 6.744, 22.981], [1.587, 9.33, 24.08], [8.603, 4.661, 18.885], [3.339, 6.878, 20.768], [0.226, 3.38, 14.964], [5.092, 0.082, 22.494], [10.339, 2.933, 24.502], [8.587, 9.329, 24.08], [6.835, 2.934, 24.504], [1.59, 2.606, 22.691], [1.589, 4.079, 24.08], [6.337, 8.669, 19.302], [3.339, 2.934, 24.504], [6.151, 1.172, 16.365], [5.084, 5.763, 20.212], [6.836, 1.496, 22.979], [2.462, 3.793, 19.989], [6.956, 9.141, 17.529], [8.59, 4.079, 24.079], [5.158, 1.986, 20.214], [6.176, 6.587, 18.512], [7.878, 0.036, 16.526], [10.338, 1.493, 22.978], [5.088, 5.33, 22.494], [5.363, 0.055, 19.486], [9.755, 4.555, 11.127], [2.626, 9.391, 14.096], [9.098, 1.952, 13.696], [10.401, 8.071, 16.99], [1.074, 8.651, 13.776], [8.084, 10.498, 11.886], [1.243, 7.865, 18.289], [9.511, 0.642, 12.665], [9.275, 10.034, 20.866], [10.459, 8.808, 20.913], [7.006, 1.71, 20.934], [3.955, 2.015, 18.48], [5.862, 2.966, 16.034], [6.347, 8.878, 14.074], [10.349, 9.814, 13.456], [9.106, 1.822, 16.319], [4.355, 8.418, 18.444], [0.434, 7.858, 15.213], [2.099, 10.177, 19.567], [6.654, 7.221, 13.597], [1.224, 2.156, 18.173], [0.073, 1.159, 11.388], [0.994, 4.828, 19.918], [3.104, 7.528, 15.998], [7.319, 3.249, 14.841]]}, "structure_after_r2SCAN": {"cell_angstrom": [10.5, 10.5, 30.0], "elements": "O O O O O Si Si O Si Si Si Si O O O O O O Si O O O Si O Si Si O Si Si O O O O O O Si O O O O Si O O O O Si Si Si O O O Si Si Si O O O O O O O Si O O O Si O O Si Si O O Hf O O O Hf Hf O O O O Hf O O Hf O O Hf O Hf O O O Hf O O O O O Hf Hf O O O O O O O Hf O O O O O O O Hf Hf Hf Hf O O O O O Hf O O Hf Hf O O Hf Hf O O Hf Hf O Hf Hf O O Ge O O Nb Ge O O Ge Ge O O O Nb Ge O O O O O O O O Ge O O", "tags": "0001110111010010110000111011001110100011000101001010110000100111100011111221121121211121112222111222211222222112111211222111222222121121121112211111111111111111111111111", "positions_angstrom": [[0.65, 7.372, 8.946], [7.923, 1.244, 9.174], [8.606, 9.774, 6.161], [3.558, 9.925, 16.84], [2.74, 0.712, 11.378], [7.779, 6.766, 10.338], [7.054, 9.508, 6.604], [6.375, 6.918, 11.162], [7.992, 2.835, 9.521], [5.944, 6.275, 12.613], [3.577, 5.791, 7.536], [3.864, 8.822, 15.695], [9.646, 9.429, 8.469], [1.666, 3.479, 5.609], [8.914, 7.928, 10.444], [0.365, 2.667, 7.707], [2.116, 2.724, 12.956], [2.809, 5.366, 11.506], [6.63, 6.561, 7.339], [2.725, 1.775, 7.231], [2.504, 6.864, 6.937], [7.392, 6.573, 8.784], [2.941, 2.318, 11.626], [9.224, 2.988, 10.538], [6.007, 3.224, 11.778], [6.426, 0.661, 8.912], [5.96, 0.369, 10.459], [1.211, 3.851, 13.684], [10.016, 9.482, 6.901], [9.395, 3.806, 5.837], [8.478, 5.496, 11.048], [0.596, 5.012, 10.063], [6.009, 9.837, 12.896], [0.58, 0.2, 6.718], [8.081, 9.44, 14.926], [1.262, 1.297, 7.721], [8.175, 3.65, 8.15], [7.003, 2.709, 5.91], [6.608, 3.335, 10.261], [2.382, 3.122, 10.312], [0.353, 3.848, 6.561], [1.536, 0.612, 9.149], [5.041, 6.431, 7.628], [6.725, 1.936, 12.47], [3.737, 4.37, 6.791], [2.84, 6.118, 12.917], [5.783, 1.675, 6.22], [3.136, 2.977, 6.226], [10.502, 4.402, 12.732], [4.432, 2.27, 5.492], [9.504, 6.739, 17.564], [7.929, 3.869, 6.563], [2.176, 4.729, 10.184], [1.311, 0.273, 10.698], [6.676, 9.743, 8.177], [6.801, 7.912, 6.434], [5.627, 1.62, 7.854], [6.175, 0.134, 5.778], [4.401, 6.55, 13.089], [0.434, 5.36, 7.177], [0.163, 8.031, 6.484], [10.221, 8.491, 9.666], [0.727, 9.252, 10.7], [6.162, 4.647, 12.566], [1.815, 7.376, 12.824], [0.928, 6.899, 7.39], [2.892, 5.455, 8.968], [7.207, 5.324, 6.452], [6.762, 0.393, 11.913], [9.385, 2.704, 15.321], [4.458, 2.796, 11.782], [2.243, 5.082, 14.033], [4.203, 10.105, 18.662], [2.171, -0.224, 22.842], [10.915, 7.881, 24.852], [7.039, 6.762, 21.169], [5.088, 6.506, 17.416], [3.918, 1.193, 23.325], [6.965, 3.452, 17.859], [9.42, 4.018, 16.622], [7.42, -0.177, 24.796], [10.954, 3.211, 20.735], [10.916, 6.441, 23.328], [5.464, 8.865, 15.413], [8.546, 9.274, 20.258], [8.769, 3.033, 20.708], [5.667, 7.556, 23.038], [6.555, 3.653, 20.525], [2.228, 7.838, 20.551], [3.931, 1.316, 21.288], [5.668, 9.029, 24.427], [9.178, 5.027, 22.842], [3.917, -0.177, 24.798], [9.164, 7.553, 23.04], [2.076, 1.492, 20.466], [4.43, 3.228, 16.451], [4.404, 5.076, 18.647], [7.414, 7.882, 24.854], [5.667, 2.307, 23.035], [7.419, 5.072, 24.797], [5.668, 3.778, 24.425], [3.36, 3.362, 18.158], [1.078, 6.12, 20.813], [10.92, 5.072, 24.802], [3.918, 5.074, 24.8], [3.918, 7.883, 24.852], [9.178, -0.224, 22.842], [2.17, 5.026, 22.843], [10.92, -0.179, 24.8], [8.101, 5.26, 17.603], [10.778, 0.769, 21.177], [9.168, 2.304, 23.04], [6.535, 5.68, 16.381], [9.17, 1.825, 19.252], [1.46, 4.419, 18.42], [2.167, 7.554, 23.041], [10.159, 9.5, 17.42], [10.329, 2.919, 18.106], [3.916, 6.444, 23.327], [7.415, 6.443, 23.328], [2.168, 9.028, 24.427], [9.118, 4.371, 19.218], [3.918, 6.624, 21.11], [0.459, 3.254, 14.972], [5.672, -0.22, 22.842], [10.919, 2.632, 24.849], [9.168, 9.027, 24.427], [7.416, 2.633, 24.851], [2.17, 2.304, 23.038], [2.17, 3.778, 24.427], [6.901, 8.424, 19.584], [3.92, 2.632, 24.851], [6.641, 0.933, 16.694], [5.653, 5.498, 20.561], [7.417, 1.194, 23.326], [2.988, 3.524, 20.33], [7.469, 8.902, 17.788], [9.171, 3.778, 24.426], [5.73, 1.701, 20.552], [6.692, 6.346, 18.851], [8.338, -0.242, 16.683], [10.919, 1.191, 23.325], [5.669, 5.029, 22.841], [5.927, -0.211, 19.795], [9.863, 4.476, 11.134], [2.952, 9.247, 14.422], [9.296, 1.656, 13.99], [10.913, 7.86, 17.294], [1.398, 8.571, 14.014], [8.324, 10.422, 11.951], [1.739, 7.665, 18.626], [9.741, 0.487, 12.824], [9.84, 9.759, 21.203], [11.034, 8.544, 21.294], [7.578, 1.42, 21.283], [4.488, 1.764, 18.824], [6.306, 2.724, 16.368], [6.654, 8.796, 14.153], [10.672, 9.688, 13.571], [9.561, 1.581, 16.567], [4.892, 8.182, 18.726], [0.845, 7.743, 15.47], [2.684, 9.922, 19.926], [6.87, 7.124, 13.662], [1.739, 1.889, 18.528], [0.234, 1.134, 11.543], [1.516, 4.555, 20.251], [3.656, 7.306, 16.252], [7.71, 3.1, 15.153]]}, "run_times": ["melt and quench of 2 cells with the learned potential PET-MAD, 64 runs (169 atoms): 3,325 to 6,371 s each on 4 vCPUs (AMD EPYC, Intel Xeon).", "r²SCAN relaxation, 128 runs (169 atoms): 109 to 1,990 s each on 16 vCPUs (AMD EPYC, Intel Xeon).", "HSE06 single point, 4 runs (169 atoms): 419 to 728 s each on 16 vCPUs (AMD EPYC, Intel Xeon)."]}